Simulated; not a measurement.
{"formula": "TlGdTe2", "space_group": "R-3m", "property": "relaxed structure and formation energy", "method": {"name": "r²SCAN+rVV10", "program": "our DFT code", "known_error": "On compounds with a large volume per atom in our tests, it missed measured formation enthalpies by 0.06 eV per atom and volumes by 1.7% on average. Its competing phases and elements may have used any of our builds. Put on one zero, their energies agreed within 0.13 meV per atom in nine of ten, but about one magnetic run in fifty ended in another state."}, "notes": ["A learned potential took the relaxation's first steps, and DFT finished it. No distortion of lower symmetry was looked for, except any that an order of spins or orbitals brings, so the crystal may be unstable against one.", "The values with spin–orbit coupling rest on a further run, with no atom moved and the spins started along c. All the others leave it out. In our tests on six compounds, our DFT code and VASP differed by 0.01 eV per atom on average in the coupling's effect on the formation energy.", "The hull is built from a list of measured and predicted phases of these elements, in the same method. Most of those were relaxed by a learned potential and then loosely by DFT, which in a few left the potential's cell as it was.", "Without spin–orbit coupling, which lowers free atoms of Tl, Pb, Bi and Po, the cohesive energy is too high.", "Our list of phases has no other structure of this formula, so none was compared.", "Its gap is called direct or indirect in the zone of the magnetic cell, which is twice as large as the crystal's primitive cell and folds its bands.", "Without spin–orbit coupling, a narrow gap in r²SCAN+rVV10 of a compound of Sb, Te, Hg or Tl can be too wide as well as too narrow.", "With spin–orbit coupling a gap in r²SCAN+rVV10 is usually too narrow, so it needn't be nearer the real one than the gap without.", "r²SCAN+rVV10 can choose the wrong magnetic order, or give one to a crystal that really has none."], "structure": {"cell": {"a": 4.447, "c": 24.242}, "sites": [["Tl", "3a", 0, 0, 0], ["Gd", "3b", 0, 0, 0.5], ["Te", "6c", 0, 0, 0.2392]], "relaxed_in": "r²SCAN+rVV10", "before_relaxation": {"source": "a calculated one from the Materials Project", "space_group": "R-3m", "cell": {"a": 4.492, "c": 24.386}, "sites": [["Tl", "3a", 0, 0, 0], ["Gd", "3b", 0, 0, 0.5], ["Te", "6c", 0, 0, 0.2384]]}}, "values": {"formation_energy_eV_per_atom": -1.219, "energy_above_hull_meV_per_atom": 0, "cohesive_energy_eV_per_atom": 4.13, "band_gap_eV": 0.84, "gap_is_direct": true, "least_direct_gap_eV": 0.84, "density_g_per_cm3": 7.4, "volume_Å3_per_atom": 34.6, "magnetic_order": "antiferromagnetic", "kind_of_order_is_decided_in_this_method": true, "net_moment_μB_per_formula_unit": 0.0, "formation_energy_with_spin_orbit_eV_per_atom": -1.18, "band_gap_with_spin_orbit_eV": 0.73, "dimensions_of_bonding": 3, "is_polar": false, "nearest_neighbours_Å": {"Gd–Te": 3.11, "Tl–Te": 3.44}, "neighbours": {"Tl": "6 Te at 3.44 Å [TlTe₆ octahedron, angles 81 to 99°]", "Gd": "6 Te at 3.11 Å [GdTe₆ octahedron]", "Te": "3 Gd at 3.11 Å and 3 Tl at 3.44 Å"}, "lowest_mixture_of_other_formulas": [{"formula": "Gd2Te3", "space_group": "Pnma", "share_of_atoms": 0.556, "formation_energy_eV_per_atom": -1.648, "structure_is_from": "the Materials Project"}, {"formula": "Tl9GdTe6", "space_group": "I4/m", "share_of_atoms": 0.444, "formation_energy_eV_per_atom": -0.568, "structure_is_from": "the Materials Project"}], "energy_above_that_mixture_meV_per_atom": -51}, "measured": ["Measured: density 7.26 g/cm³ (α-NaFeO2 type, X-ray density)."], "notes_on_the_results": {"notes": ["Through its 6 Te, Tl shares edges with 6 Tl and 6 Gd, and corners with 6 Gd. Through its 6 Te, Gd shares edges with 6 Tl and 6 Gd, and corners with 6 Tl.", "The formation energy is relative to hcp Tl, ferromagnetic hcp Gd and trigonal Te.", "The relaxed crystal is itself among the listed phases, one from the Materials Project, and the Materials Project or the COD lists a sample in its space group."]}, "run_times": {"relaxation_and_ground_state": ["Our DFT code, r²SCAN+rVV10 single point, 7 runs (spin-polarised): from 6 s (4 atoms, 64 k-points) to 12 s (8 atoms, 64 k-points, light settings) on 4 vCPUs (AMD EPYC), summing to 51 s.", "Our DFT code, r²SCAN+rVV10 relaxation (4 atoms, 64 k-points, spin-polarised, 5 steps): 9 s on 4 vCPUs (AMD EPYC).", "Our DFT code, r²SCAN+rVV10 relaxation, 3 runs (spin-polarised): from 9 s (4 atoms, 338 k-points, 5 steps) to 18 s (8 atoms, 196 k-points, 4 steps) on 16 vCPUs (AMD EPYC), summing to 37 s.", "Our DFT code, r²SCAN+rVV10 single point with band energies, 2 runs (8 atoms, 196 k-points, spin-polarised): 10 s (bands at 16 k-points) and 32 s (bands at 141 k-points) on 16 vCPUs.", "Our DFT code, r²SCAN+rVV10 single point with band energies (8 atoms, 48 k-points, bands at 11 k-points, spin-polarised): 23 s on 4 vCPUs (AMD EPYC).", "Our DFT code, r²SCAN+rVV10+SOC single point with band energies, 2 runs (8 atoms, 48 k-points): 94 s (bands at 11 k-points) and 4.3 min (with a search for the band edges over many further k-points) on 16 vCPUs (AMD EPYC).", "Together these used 2.0 vCPU-hours."]}}